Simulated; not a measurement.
{"formula": "Sr3PBr3", "space_group": "I4_132", "property": "lattice thermal conductivity", "of": {"temperature_K": 600}, "method": {"name": "the phonons' Boltzmann equation with three-phonon, four-phonon and isotope scattering, and wave-like tunnelling between branches, on forces from r²SCAN+rVV10", "program": "The DFT code, phono3py 4.13 and FourPhonon 1.3, with our own scripts for the force constants", "known_error": "In our tests near 300 K, some in PBEsol, crystals that were too anharmonic for this method or had imaginary modes came out at 0.3 to 4 times the measured value."}, "notes": ["The crystal is taken as perfectly ordered, and any mixing of its elements on one kind of site, as in a solid solution, would usually lower the conductivity, and greatly if their masses differ widely.", "Wavevectors q are in the reciprocal axes of the conventional cell.", "The remaining notes are on the crystal's structure and ground state.", "The gap in r²SCAN+rVV10 is typically 20 to 30% too narrow, by our tests."], "caution": "Some of these results are doubtful; see the notes after them.", "values": {"conductivity_W_per_m_K": null}, "structure": {"cell": {"a": 12.379}, "sites": [["Sr", "24g", 0.125, 0.1173, 0.3673], ["P", "8a", 0.125, 0.125, 0.125], ["Br", "24h", 0.125, 0.376, 0.874]], "relaxed_in": "r²SCAN+rVV10", "starting_structure": "a guess, made by putting other elements into another crystal's structure, and relaxing or resizing it with learned potentials"}, "ground_state": {"method": "r²SCAN+rVV10", "program": "dft", "energy_above_hull_meV_per_atom": 0, "magnetic_order": "none"}, "notes_on_the_results": {"notes": ["The conductivity isn't settled, since in displacements as large as thermal motion's at 600 K the cubic forces are 31.3% of the harmonic ones, and we trust force constants of the lattice at rest only up to 30%. Its phonons' widths are on average 3.7% of their frequencies. The fitted force constants give no imaginary phonon.", "The solution itself came to 0.78 W/(m K), as a mean over directions. That and the figures below may be far off, and count as no values. In our tests, crystals that were too anharmonic mostly came out at 0.4 to 0.9 times their measured conductivities, but CuI at 4 times. The force constants were fitted to the forces in 46 randomly displaced supercells, with Born charges found by perturbation theory with r²SCAN.", "The heat capacity is 1.21 MJ/(m³ K). In displacements as large as classical thermal motion's, the cubic forces are 31% of the harmonic ones. The strongest bonds set that figure, which says little of a loosely held atom. Over all the modes, most of which carry little heat, the phonons' widths are on average 3.7% of their frequencies, and would be 2.0% without four-phonon scattering. Four-phonon collisions make 15% of the scattering of those that carry the heat.", "Half of the heat is carried by phonons below 25 cm⁻¹, and nine tenths below 78, in a spectrum that reaches 277 and whose widest gap runs from 167 to 220. Half is carried by free paths of over 9.8 nm, in modes that hold 0.98% of the heat capacity. Half is carried by phonons that are faster than 1.5 km/s, and half by those that live longer than 6.7 ps. These medians follow whichever modes still carry the heat, so more scattering can raise them.", "By frequency, in steps of 20 cm⁻¹ from zero, the shares of the heat are 36, 27, 16, 10, 3 and 3%, with 3% above 120. By branch, counted from the lowest at each wavevector, the first 6 carry 39, 14, 10, 1, 3 and 2%, and the other 78 together 31%.", "These are the 8 modes with the largest shares of the heat on this mesh of 125 wavevectors, each with its number of equivalent wavevectors, its frequency, speed and lifetime, and their joint share: branch 1 at q = (1/5, 1/5, 0), ×12, 12 cm⁻¹, 1.5 km/s, 74 ps, 23.5%; branch 3 at q = (1/5, 1/5, 0), ×12, 25 cm⁻¹, 3.0 km/s, 6.7 ps, 8.2%; branch 1 at q = (2/5, 0, 0), ×6, 17 cm⁻¹, 1.5 km/s, 46 ps, 5.7%; branch 2 at q = (2/5, 0, 0), ×6, 17 cm⁻¹, 1.5 km/s, 39 ps, 5.0%; branch 1 at q = (2/5, 1/5, 1/5), ×24, 26 cm⁻¹, 1.9 km/s, 5.6 ps, 3.8%; branch 2 at q = (2/5, 1/5, 1/5), ×24, 26 cm⁻¹, 1.7 km/s, 4.6 ps, 2.7%; branch 1 at q = (3/5, 1/5, 0), ×24, 25 cm⁻¹, 0.91 km/s, 18 ps, 2.6%; branch 2 at q = (3/5, 1/5, 0), ×24, 31 cm⁻¹, 1.7 km/s, 5.0 ps, 2.5%. The modes nearest Γ also stand for the longer waves that the mesh misses, so their shares, and those of the lowest frequencies, depend on the mesh. The four-phonon rates are sampled at random, so the lifetime and share of a mode that is scattered mostly that way can be far off.", "It would be 17% higher without four-phonon scattering, 6% higher with one isotope of each element, and the same by relaxation times, which treat every collision as resisting the flow. Tunnelling between modes gives 28% of it, or 0.22 W/(m K), which is left out of the shares of the heat above. Our own correction for the longest sound waves, which phono3py's mesh samples poorly, gives 13% of the conductivity. In grains of 100 nm, whose walls scatter every phonon, it is 0.64 W/(m K), or 82% as much. That includes 0.22 W/(m K) of tunnelling, which was calculated again with the walls' scattering added to the modes' widths. Of the heat in those grains, tunnelling aside, half is carried below 34 cm⁻¹ and nine tenths below 89, and the lowest three branches carry 53%. Tunnelling isn't calculated again for the mean values without four-phonon scattering and with one isotope of each element, but is held at 0.22 W/(m K).", "By the fitted force constants, the lowest optical mode at Γ is 47 cm⁻¹, with 67% of its kinetic energy on Br and 33% on Sr; and the lowest mode of the waves that double the cell, at N, is 24 cm⁻¹, moving the atoms mostly across the wavevector, with 51% of its kinetic energy on Sr and 43% on Br. Under 40 cm⁻¹ the fit can be off by tens of cm⁻¹, and can hide a weak instability. A mode can be low because its atoms are heavy, so these shares needn't show which atom is held most loosely.", "A separate calculation of its harmonic spectrum, by frozen waves, found no imaginary mode at its own wavevectors.", "The remaining notes are on the crystal's structure and ground state.", "Learned potentials relaxed some other structures of this formula and put them higher, and DFT didn't calculate them, so one may still be lower."]}, "run_times": {"this_property": ["Drawing of randomly displaced supercells: 2 s on 4 vCPUs (AMD EPYC).", "r²SCAN+rVV10 single point, 50 runs: from 9 s (84 atoms, 2 k-points) to 92 s (112 atoms, 4 k-points) on 16 vCPUs, summing to 26 min.", "r²SCAN DFPT permittivity and Born charges with their ground state (28 atoms, 3×3×3 k-mesh, further k-points of its own for the field's response): 55 s on 16 vCPUs (Intel Xeon).", "phono3py and FourPhonon, phonon Boltzmann transport with three-phonon scattering and randomly sampled four-phonon processes, after a fit of force constants to given forces (28 atoms, 125 three-phonon q-points): 2.5 min on 16 vCPUs (AMD EPYC).", "Together these used 7.8 vCPU-hours."]}}